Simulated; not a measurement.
{"material": "amorphous C₅₈Si₃₂B₁₀ at 2.629 g/cm³", "nominal_atomic_percent": {"B": 10.0, "C": 58.0, "Si": 32.0}, "how_its_cells_were_made": "Learned potentials (NEPs) cooled 6 melts of about 100 atoms (starting temperature 3800 to 4200 K) at 8.4 to 140 K/ps, at the stated density. Of several coolings of each, the amorphous one of lowest energy was annealed by the learned potential PET-MAD. The amorphous ones were 3 from NEP89 and 2 from the NEP fitted to PBEsol. VASP, in r²SCAN+rVV10 without spin, then relaxed each glass's atoms at 0 K. Springs hindered gas molecules from forming while it was hot. The density is an input. So fast a quench leaves far more dangling bonds than a real film has, and the composition may really crystallise or unmix.", "remarks": ["Some of these results are doubtful; see the notes after them."], "cell": "Number 3 of 5. One cell's values scatter about the glass's.", "atoms_in_the_cell": {"B": 10, "C": 58, "Si": 32}, "structure": {"method": "A learned potential's quench, last relaxed in r²SCAN+rVV10 by our DFT code.", "cubic_cell_side_angstrom": 10.247, "positions_angstrom": {"B": [[4.88, 4.37, 7.17], [8.79, 4.75, 7.17], [1.52, 5.34, 1.13], [5.65, 9.59, 7.07], [3.13, 7.7, 3.56], [2.8, 9.48, 6.09], [6.69, 7.98, 8.85], [4.59, 2.04, 2.58], [3.39, 10.19, 8.99], [9.52, 6.8, 9.2]], "C": [[0.36, 4.24, 0.92], [5.69, 0.58, 8.19], [4.33, 1.23, 6.41], [9.54, 8.32, 1.17], [4.65, 5.83, 6.56], [9.08, 5.36, 8.65], [4.43, 9.96, 5.95], [4.54, 8.07, 3.18], [1.81, 7.37, 3.85], [6.51, 1.81, 7.65], [3.42, 2.23, 5.55], [2.14, 5.15, 5.53], [6.48, 6.05, 1.48], [9.48, 7.94, 5.39], [8.55, 2.01, 9.71], [4.17, 1.02, 8.04], [1.65, 10.23, 5.23], [0.26, 9.28, 1.76], [6.25, 6.45, 8.79], [1.3, 1.97, 3.05], [2.95, 6.36, 8.81], [7.14, 8.92, 10.06], [3.96, 0.77, 2.99], [10.09, 1.71, 3.39], [1.86, 9.98, 8.91], [5.09, 3.24, 2.06], [2.42, 2.0, 0.38], [9.6, 3.34, 7.03], [7.56, 3.07, 3.87], [8.71, 0.53, 6.24], [0.02, 2.93, 5.7], [1.85, 6.97, 9.36], [7.5, 5.03, 1.1], [1.64, 9.21, 1.5], [4.61, 3.94, 8.71], [9.98, 6.97, 0.6], [4.23, 3.37, 5.31], [5.84, 1.97, 6.29], [7.08, 2.02, 0.17], [1.76, 3.08, 7.87], [6.7, 8.43, 7.23], [5.23, 5.62, 3.77], [2.44, 4.78, 2.28], [1.36, 6.83, 0.56], [2.14, 8.14, 6.65], [5.0, 6.12, 0.97], [4.26, 9.76, 0.16], [5.59, 7.02, 3.36], [9.55, 8.31, 8.4], [9.44, 0.91, 0.12], [5.5, 3.39, 6.0], [7.73, 5.46, 6.03], [2.21, 7.96, 1.09], [9.79, 5.23, 3.58], [0.44, 3.22, 8.16], [6.81, 0.06, 3.68], [7.69, 10.01, 2.67], [6.74, 7.04, 2.49]], "Si": [[6.92, 3.18, 1.81], [5.0, 9.76, 4.0], [4.6, 5.7, 9.42], [1.03, 0.93, 9.87], [3.26, 2.6, 8.93], [1.2, 8.43, 8.27], [9.35, 5.45, 1.69], [8.57, 8.85, 6.76], [8.39, 1.8, 7.66], [2.92, 6.48, 6.94], [1.42, 5.6, 3.83], [8.94, 6.36, 4.88], [9.41, 0.54, 2.12], [4.09, 7.99, 1.15], [7.39, 5.14, 9.41], [6.34, 6.58, 6.91], [6.04, 0.2, 9.99], [7.64, 8.45, 1.64], [6.63, 4.43, 4.81], [1.01, 8.38, 5.14], [3.01, 0.37, 1.35], [7.21, 1.4, 4.95], [4.32, 4.89, 2.23], [6.28, 3.11, 9.01], [2.51, 1.22, 4.12], [0.0, 1.05, 5.26], [1.65, 3.12, 1.71], [8.97, 9.34, 9.84], [1.83, 3.37, 6.05], [9.73, 3.74, 9.63], [3.93, 5.18, 5.01], [9.41, 3.34, 4.06]]}}, "density": {"method": "It's an input.", "g_per_cm3": 2.63}, "pressure": {"method": "The static pressure at that density, in r²SCAN+rVV10 by our DFT code.", "known_error": "It was within 1.5 GPa of VASP's in 19 films. It depends on the quench, and isn't a prediction of a deposited film's stress.", "gpa": -8.6}, "thermal_conductivity": {"method": "Calculated by the harmonic theory of Allen and Feldman, in r²SCAN+rVV10 without spin, by our plane-wave PAW DFT code. That relaxed the cell's atoms again at its volume, to 0.003 eV/Å, and found its force constants by perturbation theory, at 500 eV and the k-point (¼, ¼, ¼). They were interpolated to 4×4×4 wavevectors. The long-ranged forces of the Born charges are left out in this cell, where the filled and empty levels at that k-point, which may be a defect's, lie within 0.5 eV, and the levels there are smeared by 0.05 eV. A mode's diffusivity sums its couplings to the others by the heat flux, and we gave that sum's delta function a Gaussian's standard deviation of 1.9 meV, which is four spacings of the lower half of the modes. The modes have Bose–Einstein statistics, and the structure is frozen at every temperature. Anharmonicity, the long free paths of sound waves, any electrons' heat and a film's interfaces are left out.", "known_error": "It failed its check, and can read far too low. For 17 films of silicon nitride, silicon and carbon at room temperature, it gave a median 0.7 of the measured value, and 0.4 to 1.0 for eight in ten. It told them apart no better than one constant does. Hydrogenated silicon came out at a third of the measured value, and a bulk diamond-like carbon at under a tenth. Three carbon films read 0.8 to 1.5 at room temperature, and 0.4 to 0.9 at 100 K.", "cautions": ["Some of these results are doubtful; see the notes after them."], "at_300_k_w_per_m_k": 1.33, "along_x_y_and_z_at_300_k_w_per_m_k": [1.48, 1.35, 1.16], "by_temperature_w_per_m_k": {"100 K": 0.524, "150 K": 0.837, "200 K": 1.06, "250 K": 1.22, "300 K": 1.33, "400 K": 1.47, "500 K": 1.54, "600 K": 1.59}, "notes_on_the_results": {"cautions": ["In this cell, halving or doubling the Gaussian changes the value at 300 K by 14%.", "In this cell, halving or doubling the Gaussian changes the value at 100 K by 31%."]}}, "notes_on_the_results": {"remarks": ["1 of the 6 melts ended with crystallites or stacked layers, and is left out."]}, "run_times": ["r²SCAN+rVV10 relaxation, perturbation theory and Allen–Feldman sums in our DFT code (100 atoms): 431 s on 16 vCPUs (AMD EPYC)."]}